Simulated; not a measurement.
{"formula": "Sc2S1.5Se1.5", "space_group": "Fddd", "property": "random alloy", "of": {"alloy": "Sc2(S1-xSex)3", "x": 0.5}, "method": {"name": "r²SCAN on a special quasirandom cell of 100 atoms, at 0 K and without the entropy of mixing; the gap is HSE06's without spin–orbit coupling, self-consistent on one k-point, plus what a dense mesh adds in the end members, and with degenerate band edges averaged", "program": "The DFT code, and icet 4.0 for the arrangement", "known_error": "In our tests on 150 semiconductors to which it gave 1 to 4 eV, HSE06 missed the measured gap by 0.3 eV on average, and was up to about 1 eV too narrow in ionic ones; in 15 alloys, mostly of tetrahedral semiconductors, its bowing was 0.2 eV off on average."}, "notes": ["The distances are means over each shared site's 4 nearest atoms.", "S is spread evenly over 2 kinds of site, though real atoms may prefer one.", "The formation energy is relative to hcp Sc (ferromagnetic in r²SCAN, unlike the real metal; the moments lower that metal by about 40 meV per Sc atom), trigonal Se and orthorhombic S₈.", "Coordinates of k are in the reciprocal axes of the conventional cell."], "caution": "Some of these results are doubtful; see the notes after them.", "structure": {"origin_choice": 2, "cell": {"a": 7.569, "b": 10.655, "c": 22.59}, "sites": [["Sc", "16g", 0.125, 0.125, 0.0417], ["Sc", "16g", 0.125, 0.125, 0.3768], [{"S": 0.5, "Se": 0.5}, "16e", 0.3678, 0.125, 0.125], [{"S": 0.5, "Se": 0.5}, "32h", 0.1181, 0.3711, 0.2061]], "relaxed_in": "r²SCAN", "starting_structure": "one between the relaxed Sc2S3 and Sc2Se3, both begun in the structure of Sc2S3, which is a calculated one from the Materials Project"}, "values": {"band_gap_eV": 1.65, "band_gap_with_spin_orbit_eV": 1.55, "gap_type": null, "valence_top_at": "Γ", "conduction_bottom_at": "zone-boundary point k = (0, 1, 0)", "least_direct_gap_eV": 1.67, "bowing_at_this_x_eV": 0.29, "bowing_with_spin_orbit_eV": 0.34, "end_members_gaps_in_this_structure_eV": {"Sc2S3": 1.99, "Sc2Se3": 1.46}, "mixing_energy_meV_per_atom": 7.2, "interaction_parameter_eV_per_shared_site": 0.048, "formation_energy_eV_per_atom": -2.076, "density_g_per_cm3": 3.74, "volume_Å3_per_atom": 22.77, "volume_above_vegards_law_percent": 0.0, "mean_nearest_neighbour_distances_Å": {"Sc–S": 2.6, "Sc–Se": 2.69}}, "ground_state": {"method": "r²SCAN", "program": "dft", "energy_above_hull_meV_per_atom": 7}, "notes_on_the_results": {"notes": ["The direct and indirect gaps are too close to tell which is the smaller.", "The gap with spin–orbit coupling is HSE06's, less the 0.10 eV that the coupling takes from r²SCAN's gap in this cell.", "The structure is the supercell's average, in Sc2S3's symmetry, and the atoms lie up to 0.13 Å from its sites. A learned potential took the relaxation's first steps, and DFT finished it."]}, "run_times": {"this_property": ["r²SCAN single point, 2 runs (20 atoms): 14 s (24 k-points, spin-polarised) and 22 s (96 k-points) on 16 vCPUs (Intel Xeon).", "r²SCAN relaxation (20 atoms, 24 k-points, 4 steps): 23 s on 16 vCPUs (Intel Xeon).", "r²SCAN single point with band energies, 2 runs (20 atoms, 24 k-points): 12 s (bands at 18 k-points) and 27 s (bands at 53 k-points) on 16 vCPUs (Intel Xeon).", "r²SCAN single point with band energies (20 atoms, 24 k-points, bands at 10 k-points): 25 s on 4 vCPUs (Intel Xeon).", "The learned potential PET-MAD, first guess at the structure, which DFT may not use (20 atoms): 12 s on 4 vCPUs (AMD EPYC).", "r²SCAN single point, 3 runs (20 atoms): from 23 s (40 k-points) to 40 s (25 k-points, spin-polarised) on 4 vCPUs (Intel Xeon), summing to 99 s.", "r²SCAN single point, 2 runs (20 atoms, 96 k-points): 15 to 22 s each on 16 vCPUs (Intel Xeon).", "r²SCAN relaxation, 2 runs (5 steps): 25 s (20 atoms, 48 k-points) and 4.0 min (100 atoms, 2×2×2 k-mesh) on 16 vCPUs (Intel Xeon).", "r²SCAN single point with band energies, 2 runs: 26 s (20 atoms, 48 k-points, bands at 54 k-points) and 39 s (100 atoms, 1 k-point, bands at 2 k-points) on 16 vCPUs (Intel Xeon).", "r²SCAN single point with band energies, 3 runs (20 atoms): from 9 s (5 k-points, bands at 2 k-points) to 33 s (48 k-points, bands at 8 k-points) on 4 vCPUs (Intel Xeon), summing to 56 s.", "The learned potential PET-MAD, relaxations of the shaken end members, with the choice of their supercell (100 atoms): 41 s on 4 vCPUs (AMD EPYC).", "HSE06 single point with band energies, 2 runs (20 atoms, bands at 2 k-points): 34 s (48 k-points) and 45 s (32 k-points) on 32 vCPUs (Intel Xeon).", "HSE06 single point with band energies, 2 runs (20 atoms, 5 k-points, bands at 2 k-points): 60 s to 2.3 min each on 16 vCPUs (Intel Xeon).", "icet and the learned potential PET-MAD, search for a special quasirandom structure, and its relaxation to start DFT from (100 atoms): 49 s on 4 vCPUs (AMD EPYC).", "r²SCAN+SOC single point with band energies, 2 runs (20 atoms, 5 k-points, bands at 2 k-points): 24 to 40 s each on 4 vCPUs (Intel Xeon).", "r²SCAN+SOC single point with band energies (100 atoms, 1 k-point, bands at 2 k-points): 2.9 min on 16 vCPUs (Intel Xeon).", "HSE06 single point with unfolded bands (100 atoms, 1 k-point, bands at 2 k-points): 27 min on 32 vCPUs (Intel Xeon).", "Together these used 19 vCPU-hours.", "Its runs, timed or not, include those on its pure end members."]}}